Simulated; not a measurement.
{"formula": "TaW", "space_group": "Fd-3m", "property": "electron–phonon coupling and superconductivity", "method": {"name": "Harmonic phonons and their coupling to the electrons by linear response in PBEsol, with spin–orbit coupling, and then the isotropic Eliashberg equations, with an assumed μ* of 0.13, the conventional value (arXiv:cond-mat/9604124), which we take at the phonons' root mean square energy", "program": "dft", "known_error": "In our tests on 11 heavy superconductors it gave 0.4 to 3.4 times the measured transition temperatures, and typically 0.8 times."}, "notes": ["The mesh of phonons stands for a supercell 14 Å wide. The electrons' smearing of 0.4 eV, with which the phonons were calculated, can hide a weak charge-density wave.", "A transition temperature of zero means that none was found down to 0.1 K.", "Our own script gets the gap at 0 K, which is Δ and not 2Δ, from the isotropic transition by Mitrović's fit, the coherence length from that gap, and the penetration depth from λ and the plasma energy, as means over directions for a crystal without defects.", "It's in PBEsol since the DFT code's linear response in r²SCAN doesn't take spin–orbit coupling."], "caution": "Some of these results are doubtful; see the notes after them.", "values": {"electron_phonon_coupling_lambda": 0.36, "lambda_by_the_element_that_moves": {"Ta": 0.18, "W": 0.18}, "three_lowest_branches_share_of_lambda_percent": 37, "most_strongly_coupled_share_of_the_zone_that_gives_half_of_lambda_percent": 36, "superconducting_temperature_K": 0.11, "superconducting_temperature_at_other_mu_star_K": {"0.10": 0.35, "0.16": 0}, "superconducting_temperature_anisotropic_K": 0.13, "superconducting_temperature_by_mcmillans_formula_K": 0.14, "superconducting_temperature_by_allen_and_dynes_formula_K": 0.14, "superconducting_gap_meV": 0.017, "london_penetration_depth_nm": 29, "coherence_length_nm": 6100, "sommerfeld_coefficient_with_phonon_enhancement_mJ_per_K2_per_mol_of_formula_units": 5.1, "states_of_both_spins_at_fermi_level_per_eV_per_atom": 0.8, "plasma_energy_eV": 7.8, "root_mean_square_fermi_speed_1e6_m_per_s": 0.7, "coupling_weighted_logarithmic_mean_phonon_energy_meV": 15, "coupling_weighted_root_mean_square_phonon_energy_meV": 18, "lambda_times_mean_square_phonon_energy_meV2": 110, "phonon_energy_below_which_half_of_lambda_lies_meV": 18, "highest_phonon_energy_meV": 25}, "structure": {"origin_choice": 2, "cell": {"a": 6.449}, "sites": [["Ta", "8a", 0.125, 0.125, 0.125], ["W", "8b", 0.375, 0.375, 0.375]], "relaxed_in": "r²SCAN", "starting_structure": "an ordered model of a disordered alloy, made by putting other elements into a structure from the Materials Project or the Crystallography Open Database and relaxing it with the learned potential PET-OMat"}, "ground_state": {"method": "r²SCAN", "program": "dft", "energy_above_hull_meV_per_atom": 39, "magnetic_order": "none"}, "notes_on_the_results": {"notes": ["The values aren't for the structure given, but for the one to which it relaxes again in PBEsol without spin–orbit coupling, where its volume is 1.7% smaller.", "The density of states is averaged over much less than 0.1 eV, and a mean over that range differs from it.", "The anisotropic transition temperature is from equations that let the gap vary over the Fermi surface, and follow the density of states away from the Fermi level. At a quarter of that temperature, the middle 90% of the states at the Fermi level have gaps of 0.016 to 0.023 meV, a spread of 35% of their mean. With a transition under 1 K, that spread is unsure, and isn't among the values.", "With an eighth of the points on the mesh for the Fermi surface, λ comes out 3% lower, and the transition 0.1 K lower. The full mesh's density of states is within 3% of the converged one. The phonons' own mesh wasn't refined. The phonons were calculated directly at none of the wavevectors that would double the primitive cell, so an instability there could be missed.", "The remaining notes are on the crystal's structure and ground state.", "The crystal lies 39 meV per atom above another structure of this formula, one from OQMD in space group Imma."]}, "run_times": {"this_property": ["PBEsol single point (4 atoms, 5×5×5 k-mesh): 3 s on 4 vCPUs (AMD EPYC).", "PBEsol relaxation, 2 runs (4 atoms): 4 s (8×8×8 k-mesh, 4 steps) and 8 s (15×15×15 k-mesh, 6 steps) on 4 vCPUs (AMD EPYC).", "PBEsol+SOC DFPT electron–phonon coupling with its ground state, Boltzmann resistivity and Eliashberg equations (4 atoms, 9×9×9 k-mesh, 3×3×3 q-mesh, 22×22×22 fine k- and q-mesh): 9.5 min on 60 vCPUs (AMD EPYC).", "Together these used 9.5 vCPU-hours."]}}